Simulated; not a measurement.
{"formula": "Li8Nb2O9", "space_group": "P-1", "property": "point defect", "of": {"defect": "Gd on Li's site", "site": ["Li", "2i", 0.2856, 0.6274, 0.0498]}, "method": {"name": "r²SCAN supercell at one k-point, searched from several starting structures in PBEsol, relaxed in VASP, given its energies by single points in our DFT code, corrected for its size, and set against HSE06's band edges, with the 4f electrons of Gd held in the core, as many as Gd³⁺ has, but only in VASP", "program": "VASP 6.6.1 for the supercells' structures, with our DFT code for their energies, our DFT code for the band edges and the permittivity, and pydefect 0.10.1 for the correction", "known_error": "This sort of defect wasn't checked systematically, but donors' levels deeper than 0.1 eV were 0.4 eV from measured ones on average, and anion vacancies' 0.6 eV; any level at which the 4f shell of Gd gains or loses an electron is missing, and so is any charge that needs one; formation energies were 0.5 eV off for Schottky and Frenkel pairs, nearly all in halides, and a like calculation of neutral oxygen vacancies was 0.8 eV off. All those tests but the oxygen vacancies' had VASP's energies for the supercells, and not our DFT code's. The cells weren't relaxed again in our DFT code, which would usually change the energies only slightly. A capture's relaxation and emission peak are more sensitive to that."}, "notes": ["Charges from +2 to −2 were calculated, in a supercell of 152 atoms whose images lie 8.8 Å apart. There, at one mean-value k-point, away from Γ, VASP relaxed 22 defect structures with PBEsol, and then, with r²SCAN, the best at each charge that the defect held. A relaxation stops, often at its first step in the second functional, once it is predicted to gain under 4 meV more in the first or 8 meV in the second, and that gain is counted. One that runs out of steps may have up to 50 meV left. The size correction (after Kumagai and Oba) uses a static permittivity of 18 to 21 by axis. Of three sites it is on the one that is lowest at a charge of +2, by 0.15 and 0.47 eV in PBEsol. Its other charges were started only there, and on another site its levels may differ. Of the 16 sites that Li has, only three were calculated.", "Each charge's spin was chosen at a k-point that splits degenerate levels, and in PBEsol unless another came close there, so a higher one may be the true one. Only the nearest neighbours are listed, so longer bonds may be left out. In such a compound of Nb, HSE06's gap may be too wide as well as too narrow, and the levels' depths err with it. The edges' error also passes into the formation energies of charged states, and of those with a shallow or localised carrier.", "The remaining notes are on the crystal's structure and ground state.", "In a wide-gap oxide of Ti, V, Nb, Ta, Mo or W, the gap in r²SCAN is typically 0 to 15% below the measured edge of absorption, by our tests."], "caution": "Some of these results are doubtful; see the notes after them.", "structure": {"cell": {"a": 5.845, "b": 8.763, "c": 15.144, "alpha": 87.15, "beta": 79.16, "gamma": 70.65}, "sites": [["Li", "2i", 0.0216, 0.1257, 0.0429], ["Li", "2i", 0.0672, 0.6216, 0.462], ["Li", "2i", 0.0913, 0.8776, 0.7368], ["Li", "2i", 0.0957, 0.4083, 0.1429], ["Li", "2i", 0.1705, 0.6239, 0.2383], ["Li", "2i", 0.1751, 0.8702, 0.5372], ["Li", "2i", 0.2056, 0.3732, 0.9605], ["Li", "2i", 0.2445, 0.909, 0.3459], ["Li", "2i", 0.2856, 0.6274, 0.0498], ["Li", "2i", 0.2897, 0.3758, 0.7625], ["Li", "2i", 0.3297, 0.1289, 0.4456], ["Li", "2i", 0.3684, 0.8394, 0.1599], ["Li", "2i", 0.416, 0.3789, 0.5235], ["Li", "2i", 0.4395, 0.8771, 0.9781], ["Li", "2i", 0.4496, 0.1246, 0.261], ["Li", "2i", 0.4741, 0.6589, 0.6483], ["Nb", "2i", 0.0065, 0.3735, 0.3498], ["Nb", "2i", 0.1413, 0.1245, 0.8565], ["Nb", "2i", 0.2426, 0.1274, 0.6385], ["Nb", "2i", 0.3924, 0.6237, 0.8553], ["O", "2i", 0.0229, 0.3555, 0.8567], ["O", "2i", 0.0367, 0.1369, 0.5546], ["O", "2i", 0.0422, 0.8739, 0.2523], ["O", "2i", 0.1005, 0.6342, 0.9404], ["O", "2i", 0.1034, 0.3764, 0.6574], ["O", "2i", 0.1302, 0.1431, 0.3436], ["O", "2i", 0.1462, 0.8877, 0.0629], ["O", "2i", 0.193, 0.6235, 0.7494], ["O", "2i", 0.2053, 0.3842, 0.4365], ["O", "2i", 0.2638, 0.8731, 0.8429], ["O", "2i", 0.2775, 0.6142, 0.5593], ["O", "2i", 0.3094, 0.3725, 0.2471], ["O", "2i", 0.3401, 0.113, 0.9437], ["O", "2i", 0.359, 0.8961, 0.643], ["O", "2i", 0.4217, 0.364, 0.0563], ["O", "2i", 0.4238, 0.1251, 0.7506], ["O", "2i", 0.4747, 0.8575, 0.441], ["O", "2i", 0.4882, 0.6059, 0.1558]], "relaxed_in": "r²SCAN", "starting_structure": "a calculated one from the Materials Project"}, "values": {"host_band_gap_eV": 4.94, "stable_charges": [2, 1, 0], "further_charges_may_be_stable": true, "transition_levels": [{"charges": "+2/+1", "above_valence_band_eV": 4.15, "below_conduction_band_eV": 0.79}, {"charges": "+1/0", "above_valence_band_eV": 4.43, "below_conduction_band_eV": 0.51}], "formation_energy_with_fermi_level_at_valence_band_top_eV": {"+2": -5.99, "+1": -1.84, "0": 2.58}, "formation_energy_with_fermi_level_in_mid_gap_eV": -1.05, "growth_for_these_energies": {"favours_the_defect": "most", "chemical_potentials_from_elements_at_0_K_eV": {"Gd": -2.15, "Li": -0.59}, "in_equilibrium_with": ["solid Li₂O from the Materials Project", "solid LiGdO₂ from the Materials Project", "solid LiNbO₂ from the Materials Project"]}, "unpaired_electrons_outside_4f_shells": {"+2": 0, "+1": 1, "0": 2}, "capture_of_a_carrier": {"charge_before": 1, "captures": "hole", "zero_phonon_line_eV": 4.15, "relaxation_energy_eV": null, "mean_phonon_energy_meV": null, "huang_rhys_factor": null, "classical_barrier_to_nonradiative_capture_eV": null, "emission_peak_if_radiative_eV": null, "emission_width_at_300_K_eV": null}}, "ground_state": {"method": "r²SCAN", "program": "our DFT code", "energy_above_hull_meV_per_atom": 0, "magnetic_order": "none"}, "notes_on_the_results": {"notes": ["Aligned by the mean electrostatic potential, HSE06's valence-band top lies 0.77 eV below r²SCAN's, and its conduction-band bottom 0.33 eV above r²SCAN's, whose gap is 3.84 eV with the supercell's settings. Unless it is said below, a deep level stays put while those edges move, so its depth changes by that edge's shift.", "The formation energies and levels are from single points in our DFT code with r²SCAN, at the same k-point, on the structures that VASP relaxed: the perfect cell's and the defect's at charges of +2, +1, 0, −1 and −2. The elements' energies are our DFT code's too, as the chemical potentials are. The structures, the spins, the orbitals that decide which states count and the relaxation that follows a capture are VASP's. So are r²SCAN's own gap and band edges above, and the energy by which the perfect crystal traps a carrier, which therefore compares only roughly with the energies here. In our DFT code, Gd's seven 4f electrons are in the valence, with their spins parallel to any others.", "At a charge of +2, it has 6 O at 2.20 to 2.25 Å, where Li had 6 O at 2.04 to 2.18 Å. At a charge of +1, with one unpaired electron and 66% of the atoms' spin on one Nb, it has 6 O at 2.21 to 2.28 Å, where Li had 6 O at 2.04 to 2.18 Å. At a charge of 0, with two unpaired electrons and 66% of the atoms' spin on two Nb, it has 6 O at 2.21 to 2.29 Å, where Li had 6 O at 2.04 to 2.18 Å. At a charge of −1, with three unpaired electrons and 70% of the atoms' spin on three Nb, it has 6 O at 2.22 to 2.26 Å, where Li had 6 O at 2.04 to 2.18 Å.", "At a charge of +1 the defect can capture a hole from the valence-band top, which frees 4.15 eV. The energy that the atoms then give to phonons is too sensitive to the small forces that were left on the initial structure, so it isn't given, and nor is what follows from it. Any error in HSE06's gap passes into these energies. Transitions within Gd's own d or f shells weren't calculated. The hole is taken from its band's edge, though by this method it first traps itself in this crystal, by 0.84 eV, which would lower the zero-phonon line by as much.", "In VASP the 4f electrons of Gd are held in the core, so any band edge, level or trapping that they would bring is left out.", "At a charge of −1, but for the move of the conduction-band bottom to HSE06's, electrons are bound hardly more deeply than in the perfect crystal, if at all, and may lie on the host. So that charge isn't counted. Whether a charge more negative than 0 is stable isn't known, since that turns on an energy that this method can't give.", "These numbers aren't settled, and are only for information. With the Fermi level at the valence-band top, the formation energy came out at 7.41 eV at a charge of −1 and 13.10 eV at −2. Counted from the valence-band top, the runs put the level (0/−1) at 4.82 eV.", "O₂ is taken as no richer than at 1000 K and 1 bar, and all else is at 0 K. With the Fermi level less than 3.00 eV above the valence-band top its energy is below zero, so it would form until it had pushed the Fermi level back."]}, "run_times": {"this_property": ["Our DFT code, r²SCAN single point (76 atoms, 16 k-points): 25 s on 4 vCPUs (Intel Xeon 6975P-C).", "Our DFT code, HSE06 single point with band energies (76 atoms, 12 k-points, bands at 3 k-points): 5.0 min on 32 vCPUs (Intel Xeon).", "Our DFT code, r²SCAN single point with band energies (76 atoms, 30 k-points, bands at 4 k-points): 11 s on 16 vCPUs (AMD EPYC).", "Our DFT code, r²SCAN DFPT Γ-point phonons, permittivity and Born charges with their ground state (76 atoms, 16 k-points, further k-points of its own for the field's response): 13 s on one H100 GPU.", "pydefect, finite-size charge corrections, 23 runs: 2 to 4 s each on 4 vCPUs, summing to 60 s.", "Our DFT code, r²SCAN single point, 6 runs (152 atoms, 1 k-point): from 37 s to 5.4 min (spin-polarised, charged cell) on 4 vCPUs (Intel Xeon), summing to 23 min.", "Its runs, timed or not, include those on the perfect crystal, and any on an element, but not those behind its hull of competing phases."]}}